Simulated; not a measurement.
{"formula": "C36H34N4O4", "space_group": "P-1", "property": "electric field gradients and quadrupole couplings", "method": {"name": "r²SCAN+rVV10", "program": "dft", "known_error": "In our tests on 74 crystals, 83 quadrupole couplings of various elements lay typically 10% from the measured ones, and within 25% four times in five, though small ones can be far off."}, "notes": ["The gradients are for atoms at rest. Vzz is the tensor's principal value of largest size. A coupling is the size of eQVzz/h, for the isotope's tabulated quadrupole moment Q (Stone, IAEA, INDC(NDS)-0833, 2021). A site's number counts its element's sites in the structure's order.", "Our tests had no ²H, and no ¹⁴N in a molecule. Where water or a CH₃, NH₃ or NH₄ group turns, a measured coupling is an average, and can be far smaller."], "caution": "Some of these results are doubtful; see the notes after them.", "values": {"sites": {"C1": {"Vzz_1e21_V_per_m2": 0.65, "asymmetry": 0.08}, "C2": {"Vzz_1e21_V_per_m2": -1.3, "asymmetry": 0.88}, "C3": {"Vzz_1e21_V_per_m2": 4.93, "asymmetry": 0.08}, "C4": {"Vzz_1e21_V_per_m2": 2.26, "asymmetry": 0.2}, "C5": {"Vzz_1e21_V_per_m2": -3.29, "asymmetry": 0.86}, "C6": {"Vzz_1e21_V_per_m2": -2.38, "asymmetry": 0.38}, "C7": {"Vzz_1e21_V_per_m2": 1.75, "asymmetry": 0.48}, "C8": {"Vzz_1e21_V_per_m2": 2.86, "asymmetry": 0.25}, "C9": {"Vzz_1e21_V_per_m2": -2.91, "asymmetry": 0.53}, "C10": {"Vzz_1e21_V_per_m2": 2.17, "asymmetry": 0.21}, "C11": {"Vzz_1e21_V_per_m2": -2.6, "asymmetry": 0.1}, "C12": {"Vzz_1e21_V_per_m2": 2.29, "asymmetry": 0.29}, "C13": {"Vzz_1e21_V_per_m2": -2.53, "asymmetry": 0.17}, "C14": {"Vzz_1e21_V_per_m2": 2.36, "asymmetry": 0.19}, "C15": {"Vzz_1e21_V_per_m2": 2.16, "asymmetry": 0.2}, "C16": {"Vzz_1e21_V_per_m2": 1.75, "asymmetry": 0.37}, "C17": {"Vzz_1e21_V_per_m2": 3.05, "asymmetry": 0.14}, "C18": {"Vzz_1e21_V_per_m2": 2.7, "asymmetry": 0.13}, "H1": {"Vzz_1e21_V_per_m2": 2.82, "asymmetry": 0.03, "isotope": "2H", "quadrupole_coupling_size_MHz": 0.195, "highest_NQR_line_MHz": 0.148}, "H2": {"Vzz_1e21_V_per_m2": 2.67, "asymmetry": 0.08, "isotope": "2H", "quadrupole_coupling_size_MHz": 0.184, "highest_NQR_line_MHz": 0.142}, "H3": {"Vzz_1e21_V_per_m2": 2.94, "asymmetry": 0.09, "isotope": "2H", "quadrupole_coupling_size_MHz": 0.203, "highest_NQR_line_MHz": 0.157}, "H4": {"Vzz_1e21_V_per_m2": 2.82, "asymmetry": 0.04, "isotope": "2H", "quadrupole_coupling_size_MHz": 0.195, "highest_NQR_line_MHz": 0.148}, "H5": {"Vzz_1e21_V_per_m2": 2.91, "asymmetry": 0.06, "isotope": "2H", "quadrupole_coupling_size_MHz": 0.201, "highest_NQR_line_MHz": 0.154}, "H6": {"Vzz_1e21_V_per_m2": 2.82, "asymmetry": 0.02, "isotope": "2H", "quadrupole_coupling_size_MHz": 0.195, "highest_NQR_line_MHz": 0.147}, "H7": {"Vzz_1e21_V_per_m2": 2.92, "asymmetry": 0.07, "isotope": "2H", "quadrupole_coupling_size_MHz": 0.202, "highest_NQR_line_MHz": 0.155}, "H8": {"Vzz_1e21_V_per_m2": 2.66, "asymmetry": 0.06, "isotope": "2H", "quadrupole_coupling_size_MHz": 0.184, "highest_NQR_line_MHz": 0.141}, "H9": {"Vzz_1e21_V_per_m2": 3.35, "asymmetry": 0.21, "isotope": "2H", "quadrupole_coupling_size_MHz": 0.232, "highest_NQR_line_MHz": 0.186}, "H10": {"Vzz_1e21_V_per_m2": 3.38, "asymmetry": 0.21, "isotope": "2H", "quadrupole_coupling_size_MHz": 0.233, "highest_NQR_line_MHz": 0.187}, "H11": {"Vzz_1e21_V_per_m2": 2.89, "asymmetry": 0.07, "isotope": "2H", "quadrupole_coupling_size_MHz": 0.199, "highest_NQR_line_MHz": 0.153}, "H12": {"Vzz_1e21_V_per_m2": 2.94, "asymmetry": 0.08, "isotope": "2H", "quadrupole_coupling_size_MHz": 0.203, "highest_NQR_line_MHz": 0.156}, "H13": {"Vzz_1e21_V_per_m2": 2.86, "asymmetry": 0.06, "isotope": "2H", "quadrupole_coupling_size_MHz": 0.198, "highest_NQR_line_MHz": 0.152}, "H14": {"Vzz_1e21_V_per_m2": 2.86, "asymmetry": 0.06, "isotope": "2H", "quadrupole_coupling_size_MHz": 0.198, "highest_NQR_line_MHz": 0.151}, "H15": {"Vzz_1e21_V_per_m2": 2.86, "asymmetry": 0.07, "isotope": "2H", "quadrupole_coupling_size_MHz": 0.198, "highest_NQR_line_MHz": 0.152}, "H16": {"Vzz_1e21_V_per_m2": 2.91, "asymmetry": 0.07, "isotope": "2H", "quadrupole_coupling_size_MHz": 0.201, "highest_NQR_line_MHz": 0.155}, "H17": {"Vzz_1e21_V_per_m2": 2.83, "asymmetry": 0.07, "isotope": "2H", "quadrupole_coupling_size_MHz": 0.196, "highest_NQR_line_MHz": 0.15}, "O1": {"Vzz_1e21_V_per_m2": 15.3, "asymmetry": 0.38, "isotope": "17O", "quadrupole_coupling_size_MHz": 9.48, "highest_NQR_line_MHz": 2.77}, "O2": {"Vzz_1e21_V_per_m2": -14.0, "asymmetry": 0.21, "isotope": "17O", "quadrupole_coupling_size_MHz": 8.66, "highest_NQR_line_MHz": 2.58}, "N1": {"Vzz_1e21_V_per_m2": -9.13, "asymmetry": 0.35, "Vzz_axis": "at 88° to the line to its nearest atom, an H", "isotope": "14N", "quadrupole_coupling_size_MHz": 4.51, "highest_NQR_line_MHz": 3.78}, "N2": {"Vzz_1e21_V_per_m2": -9.84, "asymmetry": 0.24, "Vzz_axis": "at 81° to the line to its nearest atom, an H", "isotope": "14N", "quadrupole_coupling_size_MHz": 4.86, "highest_NQR_line_MHz": 3.94}}}, "structure": {"cell": {"a": 7.586, "b": 10.197, "c": 11.086, "alpha": 62.38, "beta": 87.94, "gamma": 68.61}, "sites": [["C", "2i", 0.0266, 0.4532, 0.1817], ["C", "2i", 0.0469, 0.0328, 0.1011], ["C", "2i", 0.0623, 0.2774, 0.2586], ["C", "2i", 0.078, 0.8451, 0.0204], ["C", "2i", 0.0878, 0.0724, 0.2059], ["C", "2i", 0.1297, 0.8723, 0.1234], ["C", "2i", 0.1743, 0.1384, 0.6214], ["C", "2i", 0.1853, 0.2306, 0.679], ["C", "2i", 0.3063, 0.9786, 0.6732], ["C", "2i", 0.3277, 0.1672, 0.7895], ["C", "2i", 0.3603, 0.5917, 0.2738], ["C", "2i", 0.3798, 0.4675, 0.4071], ["C", "2i", 0.4119, 0.7311, 0.6518], ["C", "2i", 0.43, 0.607, 0.7852], ["C", "2i", 0.4587, 0.5521, 0.1781], ["C", "2i", 0.4485, 0.9146, 0.7853], ["C", "2i", 0.4584, 0.0087, 0.8415], ["C", "2i", 0.4921, 0.3088, 0.444], ["H", "2i", 0.0493, 0.4915, 0.2548], ["H", "2i", 0.0392, 0.7478, 0.6703], ["H", "2i", 0.0611, 0.188, 0.5369], ["H", "2i", 0.1264, 0.475, 0.1087], ["H", "2i", 0.0803, 0.3534, 0.6371], ["H", "2i", 0.1194, 0.4732, 0.8748], ["H", "2i", 0.1342, 0.7242, 0.035], ["H", "2i", 0.2081, 0.2038, 0.316], ["H", "2i", 0.2463, 0.7769, 0.3212], ["H", "2i", 0.2316, 0.957, 0.5095], ["H", "2i", 0.305, 0.4961, 0.4825], ["H", "2i", 0.3373, 0.2403, 0.8333], ["H", "2i", 0.3509, 0.6355, 0.8593], ["H", "2i", 0.4276, 0.0424, 0.0738], ["H", "2i", 0.4519, 0.647, 0.0758], ["H", "2i", 0.4468, 0.208, 0.1732], ["H", "2i", 0.4965, 0.786, 0.4527], ["O", "2i", 0.0365, 0.2305, 0.1577], ["O", "2i", 0.1612, 0.9736, 0.3261], ["N", "2i", 0.2509, 0.7496, 0.2438], ["N", "2i", 0.2918, 0.8918, 0.6105]], "relaxed_in": "r²SCAN+rVV10", "starting_structure": "a measured one from the Crystallography Open Database"}, "ground_state": {"method": "r²SCAN+rVV10", "program": "dft", "energy_above_hull_meV_per_atom": 173, "magnetic_order": "none"}, "notes_on_the_results": {"notes": ["By Löwdin's projections, N1's p orbital along the axis of Vzz holds 1.65 electrons, and the two across it 1.23 each on average; N2's p orbital along the axis of Vzz holds 1.68 electrons, and the two across it 1.22 each on average. These counts move charge from anions to cations, so they compare only between sites with like neighbours, and to about 0.03 electron. In our tests such counts followed large changes of a gradient, but not always those of about 10%.", "Where the asymmetry is near 1, Vzz's sign and axis say little.", "The remaining notes are on the crystal's structure and ground state.", "Its volume ends 7% smaller than in the measured structure from which it began. The calculation leaves out thermal and zero-point expansion.", "In our tests on crystals of molecules, so narrow a gap in r²SCAN+rVV10 was typically 25 to 40% narrower than HSE06's, which may itself be too narrow."]}, "run_times": {"this_property": ["r²SCAN+rVV10 single point with electric field gradients (78 atoms, 64 k-points): 25 s on 16 vCPUs (AMD EPYC).", "r²SCAN+rVV10 single point (78 atoms, 64 k-points): 47 s on 16 vCPUs (AMD EPYC).", "Together these used 19 vCPU-minutes."]}}